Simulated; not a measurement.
{"formula": "Ba2(CN2)Cl2", "space_group": "C2/m", "property": "spin–orbit splittings at the band edges", "method": {"name": "r²SCAN with spin–orbit coupling", "program": "dft", "known_error": "In our tests on 11 semiconductors with no atom heavier than tellurium, r²SCAN's split-off energies were typically 5% under the measured ones (in Carrier and Wei, arXiv:cond-mat/0403409), while its gaps are usually too narrow, and its spin splittings have had only one test against measurement (Sakano et al., arXiv:1205.3005)."}, "notes": ["The bands, and so the gap, were made self-consistent with spin–orbit coupling, with no atom moved.", "The crystal has an inversion, which with time reversal keeps every level twofold, so no band's spins are split.", "Coordinates of k are in the reciprocal axes of the conventional cell.", "The remaining notes are on the crystal's structure and ground state.", "The gap in r²SCAN+rVV10 is typically 20 to 30% too narrow, by our tests."], "structure": {"cell": {"a": 10.008, "b": 4.559, "c": 7.557, "beta": 97.31}, "sites": [["Ba", "4i", 0.3224, 0, 0.229], ["C", "2a", 0, 0, 0], ["N", "4i", 0.1119, 0, 0.9485], ["Cl", "4i", 0.3662, 0, 0.6519]], "relaxed_in": "r²SCAN+rVV10", "starting_structure": "a calculated one, made by putting other elements into a structure from the Materials Project or the Crystallography Open Database and relaxing it with the learned potential PET-OMat"}, "values": {"r²SCAN_gap_without_the_coupling_eV": 4.48, "r²SCAN_gap_with_the_coupling_eV": 4.47, "valence_top_at": "near k = (0.5, 0.5, −0.48)", "conduction_bottom_at": "Γ", "valence_spin_splitting_meV": 0, "valence_spin_splitting_coefficient_α_eV_Å": 0, "conduction_spin_splitting_meV": 0, "conduction_spin_splitting_coefficient_α_eV_Å": 0}, "ground_state": {"method": "r²SCAN+rVV10", "program": "dft", "energy_above_hull_meV_per_atom": 0, "magnetic_order": "none"}, "notes_on_the_results": {"notes": ["Without the coupling, neither edge is a threefold level that lies clear of the other bands, so no split-off energy is given."]}, "run_times": {"this_property": ["r²SCAN single point, 2 runs (7 atoms): 6 s (240 k-points) and 12 s (60 k-points) on 4 vCPUs.", "r²SCAN single point with band energies, 3 runs (7 atoms, 60 k-points): from 6 s (bands at 15 k-points) to 15 s (bands at 110 k-points) on 4 vCPUs, summing to 30 s.", "r²SCAN+SOC single point with band energies (7 atoms, 60 k-points, with a search for the band edges over many further k-points): 15 s on 16 vCPUs (Intel Xeon).", "Together these used 7.2 vCPU-minutes."]}}